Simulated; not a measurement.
{"fragment": "Ru(acac)2(CO)2", "formula": "RuC12H14O6", "covered_by": "B*, 38 in the cell, or 23.9 a nm²", "abbreviations": {"acac": "acetylacetonate, C5H7O2"}, "face": "Ru(0001)", "about": "Part of a network of reactions for the thermal atomic layer deposition of Ru on itself. The slab was cut from the crystal at rev-vdW-DF2's lattice (a = 2.711, c = 4.276 Å), and is 6.4 Å thick, with its lowest 50% of atoms held. In rev-vdW-DF2's tests of this slab with Cl, CO and an adatom, a finer k-mesh than the energies' moved an energy of adsorption by up to 0.01 eV (0.5%), a wider cell (where the site was the same) by 0.01 eV (0.6%), and more held layers by 0.07 eV (3.3%), where the percentages are of those energies' mean size.", "method": "Plane-wave PAW DFT in our DFT code. rev-vdW-DF2 made the structures and vibrations, from starts that learned potentials proposed, and r²SCAN+rVV10, optB88-vdW and RPBE are single points on those structures. optB88-vdW is close kin to rev-vdW-DF2, so their agreement shows little. RPBE has no dispersion, so it binds large fragments too weakly, to the slab and to each other. A star marks what is adsorbed. Energies are electronic, with no zero-point energy unless they say so. PET-MAD ran with D3 dispersion. The slab is Ru100, with its lowest 50 atoms held, in a cell of 1.59 nm² by 30 Å, with a dipole correction. Its k-mesh is 2×2 shifted for structures and 3×3 shifted for energies, which are extrapolated from a Gaussian smearing of 0.2 eV. Each energy had a search for lower electronic states. rev-vdW-DF2's also tested for a magnet, and the other methods have spin only where it found one. In a bond or a structure the slab's atoms are marked (s) and the layer's (l), and z is from the slab's highest atom under the layer alone. Atoms count as bonded within 1.22 times the sum of their covalent radii plus 0.1 Å, and hollows of different stacking aren't told apart. Wavenumbers are with the slab held still, so by the reduced mass the stretch of a bond to one of its atoms is too low, by up to about half where that atom is much the lighter. The layer is held still too, so the stretch of a heavy atom's bond to one of its light atoms can be several times too low. The layer serves as the surface. Its atoms stay near their places in the lowest arrangement found in which all touch the slab, and none of the slab's moves by over about 1.8 Å. Each energy is taken against that layer alone. Whatever the equation names is added to the whole layer. Whether such a layer would form, or last at a process's temperature, isn't tested here.", "the_layer_alone_in_rev-vdW-DF2": {"copies_by_their_bonds": {"B to 2 Ru": 17, "B to 3 Ru": 17, "B to 1 Ru": 4}, "contacts_of_bonding_length_between_copies": {"B–B": 65}}, "known_errors": ["Against 9 binding energies of H, O and small molecules on Ru, Rh and Ir, derived from measurements, the mean absolute error was 0.33 eV (29% of the mean size) in rev-vdW-DF2, 0.49 (43%) in r²SCAN+rVV10, 0.33 (29%) in optB88-vdW and 0.29 (25%) in RPBE. In rev-vdW-DF2, all of them were too strong. RPBE's error is mostly that of NH₃ and two alkanes, which it binds too weakly or not at all. In rev-vdW-DF2, 7 differences between them of over 0.2 eV (0.61 on average) were 25% off, and 100% had the right sign. So rev-vdW-DF2 missed our pass mark (0.2 eV and 25%, with differences under 50% off and 85% right in sign). Trends between faces are barely tested. No measured case had a halogen, a precursor or a large ligand, or was on Mo or a compound.", "In all 26 whole reactions that were checked against tabulated enthalpies (of metal halides, carbonyls and RuO₄), all four methods put the way from the gaseous precursor to the film too far uphill, by a mean 1.6 to 1.9 eV a molecule (47% to 57% of the mean size). Their spread doesn't show this error, and how it's shared among the steps is unknown.", "That check is of clean faces. Among spectators only two values were checked, water's binding among O on Ru and CO's barrier to burning among O on Rh (with 0.44 of a layer, against the measured 0.5), and the mean absolute error was 0.18 eV (20% of the mean size) in rev-vdW-DF2, 0.33 (37%) in r²SCAN+rVV10, 0.18 (21%) in optB88-vdW and 0.27 (30%) in RPBE. These are too few for a pass.", "A lower arrangement may exist. A fragment that is no step's reactant has seldom had such a start.", "Of 161 random states and tops on covered faces, a search twice as long from another seed found one lower by over 0.1 eV for 29 (18%), by 1.12 eV at most, and only a higher one for 25. It found one for 1 of the 2 that had none.", "In 14 random cases with no spin in the narrower cells, VASP's r²SCAN+rVV10 gave the saddles' heights over their two ends within 0.008 eV of this program's on average (1.0% of their mean size), and 0.04 eV at worst."], "search": "The learned potential PET-MAD relaxed 112 starts, and then 96 changes to the lowest. The starts brought the free molecule down onto the layer, so a lower form may lie behind a barrier. Another learned potential relaxed the lowest again, with more starts. DFT relaxed 4 of the proposed structures.", "reaction": "Ru(acac)2(CO)2(g) → Ru(acac)2(CO)2*", "its_energy_eV": {"covered": {"rev-vdW-DF2": -1.96, "r²SCAN+rVV10": -2.09, "optB88-vdW": -2.1, "RPBE": 0.12, "range": "2.22 eV, 142% of their mean size (0.14 eV without RPBE)", "signs": "differ, but only by RPBE's"}, "clean": {"rev-vdW-DF2": -2.88, "r²SCAN+rVV10": -3.7, "optB88-vdW": -2.76, "RPBE": 0.52}}, "rise_from_the_clean_face_eV": {"rev-vdW-DF2": 0.92, "r²SCAN+rVV10": 1.61, "optB88-vdW": 0.66, "RPBE": -0.4, "range": "2.01 eV, 224% of their mean size (0.95 eV without RPBE)", "signs": "differ, but only by RPBE's"}, "in_rev-vdW-DF2": {"bonded": "O to 1 B (×2); C to 1 B", "bonded_on_the_clean_face": "Ru to 1 Ru; O to 1 Ru (×3); C to 1 Ru (×2); H to 1 Ru; C to 2 Ru", "bonds_to_the_slab_Å": {"O15–B(l)": [1.48], "C30–B(l)": [1.56], "O31–B(l)": [1.44]}, "own_bonds_Å": {"C2–C6": 1.5, "Ru1–O7": 2.06, "C6–O7": 1.26, "C6–C8": 1.45, "C8–C10": 1.35, "C10–C11": 1.49, "Ru1–O15": 2.23, "C10–O15": 1.38, "C16–C20": 1.5, "Ru1–O21": 2.04, "C20–O21": 1.29, "C20–C22": 1.4, "C22–C24": 1.41, "C24–C25": 1.51, "Ru1–O29": 2.13, "C24–O29": 1.28, "Ru1–C30": 1.93, "C30–O31": 1.33, "Ru1–C32": 1.82, "C32–O33": 1.16}, "bader_charge_e": -1.53, "bader_charges_e": {"Ru1": 1.27, "C2": 0.01, "C6": 0.84, "O7": -1.07, "C8": -0.0, "C10": 0.51, "C11": 0.03, "O15": -1.29, "C16": 0.01, "C20": 0.73, "O21": -1.08, "C22": -0.07, "C24": 0.77, "C25": 0.01, "O29": -1.13, "C30": -0.05, "O31": -1.29, "C32": 0.95, "O33": -1.11}, "work_function_eV": {"the_layer_alone": 5.3, "with_it": 4.41}, "structure_Å": "Ru1 0.00 0.00 4.76; C2 -4.28 -0.80 5.06; H3 -4.11 -1.88 4.94; H4 -5.03 -0.46 4.33; H5 -4.70 -0.61 6.07; C6 -3.00 -0.05 4.91; O7 -1.93 -0.72 4.87; C8 -3.07 1.40 4.88; H9 -3.99 1.84 5.27; C10 -2.12 2.25 4.43; C11 -2.17 3.73 4.55; H12 -2.02 4.22 3.57; H13 -1.34 4.06 5.20; H14 -3.13 4.07 4.97; O15 -0.98 1.77 3.82; C16 3.63 2.34 4.85; H17 4.14 2.89 5.65; H18 3.48 3.02 3.99; H19 4.25 1.51 4.49; C20 2.29 1.82 5.28; O21 1.80 0.91 4.51; C22 1.69 2.34 6.44; H23 2.27 3.09 6.98; C24 0.43 2.01 6.99; C25 -0.02 2.70 8.25; H26 0.68 3.47 8.58; H27 -1.01 3.15 8.08; H28 -0.14 1.95 9.05; O29 -0.39 1.15 6.51; C30 0.30 -0.93 3.09; O31 -0.15 -2.15 2.83; C32 0.67 -1.46 5.61; O33 1.08 -2.41 6.14; B(l) -0.99 1.86 2.34; B(l) 1.06 -0.44 1.82; B(l) 0.09 -2.82 1.58"}, "doubts": ["Some of these results are doubtful; see the notes after them."], "notes_on_the_results": {"doubts": ["Ru(acac)2(CO)2* moves an atom of the slab or the layer by 0.83 Å, so it doesn't simply lie on the face as that was cut."]}, "run_times": ["a search for a fragment's layers with the learned potential PET-MAD (138 atoms): 4,874 s on 16 vCPUs (Intel Xeon).", "anneals by molecular dynamics, and relaxations with a learned potential, and not DFT (138 atoms): 39 s on one shared H100.", "relaxations with a learned potential, and not DFT, 2 runs (138 to 171 atoms): 2 to 42 s each on one shared H100.", "rev-vdW-DF2 relaxation of a slab in our DFT code, 9 runs (138 to 171 atoms): 167 to 1,884 s each on 16 vCPUs (AMD EPYC, Intel Xeon).", "rev-vdW-DF2 single point on a slab in our DFT code, with a search for lower electronic states, 2 runs (138 atoms): 164 to 929 s each on 16 vCPUs (AMD EPYC, Intel Xeon).", "a search for a fragment's poses with the learned potential PET-MAD (171 atoms): 2,871 s on 16 vCPUs (AMD EPYC).", "a run of our DFT code that needed more memory, 2 runs (138 to 171 atoms): 442 to 743 s each on 16 vCPUs (Intel Xeon).", "rev-vdW-DF2 single point on a slab in our DFT code, with a search for lower electronic states, 2 runs (138 to 171 atoms): 705 to 740 s each on 32 vCPUs (AMD EPYC, Intel Xeon).", "r²SCAN+rVV10 single point on a slab in our DFT code, with a search for lower electronic states, 2 runs (138 to 171 atoms): 970 to 1,275 s each on 16 vCPUs (Intel Xeon).", "optB88-vdW single point on a slab in our DFT code, with a search for lower electronic states, 2 runs (138 to 171 atoms): 163 to 218 s each on 16 vCPUs (AMD EPYC).", "RPBE single point on a slab in our DFT code, with a search for lower electronic states, 2 runs (138 to 171 atoms): 103 to 338 s each on 16 vCPUs (AMD EPYC, Intel Xeon).", "rev-vdW-DF2 force constants of an adsorbate by finite differences in our DFT code, 6 runs (171 atoms): 1,825 to 3,121 s each on 16 vCPUs (AMD EPYC, Intel Xeon)."]}